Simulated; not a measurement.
{"formula": "Rb2LiSrCl5", "space_group": "Cmc2_1", "property": "electric field gradients and quadrupole couplings", "method": {"name": "r²SCAN+rVV10", "program": "dft", "known_error": "In our tests on 74 crystals, 83 quadrupole couplings of various elements lay typically 10% from the measured ones, and within 25% four times in five, though small ones can be far off."}, "notes": ["The gradients are for atoms at rest. Vzz is the tensor's principal value of largest size. A coupling is the size of eQVzz/h, for the isotope's tabulated quadrupole moment Q (Stone, IAEA, INDC(NDS)-0833, 2021). A site's number counts its element's sites in the structure's order.", "The remaining notes are on the crystal's structure and ground state.", "The gap of a halide in r²SCAN+rVV10 is typically 25 to 35% too narrow, by our tests."], "caution": "Some of these results are doubtful; see the notes after them.", "structure": {"cell": {"a": 4.343, "b": 18.094, "c": 13.308}, "sites": [["Rb", "4a", 0, 0.1053, 0], ["Rb", "4a", 0, 0.1291, 0.3525], ["Li", "4a", 0, 0.4597, 0.2575], ["Sr", "4a", 0, 0.195, 0.6589], ["Cl", "4a", 0, 0.0359, 0.6788], ["Cl", "4a", 0, 0.2929, 0.0163], ["Cl", "4a", 0, 0.321, 0.3038], ["Cl", "4a", 0, 0.3502, 0.6747], ["Cl", "4a", 0, 0.4915, 0.9144]], "relaxed_in": "r²SCAN+rVV10", "starting_structure": "a calculated one from the Alexandria database"}, "values": {"sites": {"Rb1": {"Vzz_1e21_V_per_m2": 2.63, "asymmetry": 0.95, "isotope": "87Rb", "quadrupole_coupling_size_MHz": 8.49, "highest_NQR_line_MHz": 4.85}, "Rb2": {"Vzz_1e21_V_per_m2": 2.56, "asymmetry": 0.62, "isotope": "87Rb", "quadrupole_coupling_size_MHz": 8.25, "highest_NQR_line_MHz": 4.38}, "Li": {"Vzz_1e21_V_per_m2": 0.123, "asymmetry": 0.33, "isotope": "7Li", "quadrupole_coupling_size_MHz": 0.119, "highest_NQR_line_MHz": 0.061}, "Sr": {"Vzz_1e21_V_per_m2": 3.75, "asymmetry": 0.68, "isotope": "87Sr", "quadrupole_coupling_size_MHz": 27.7, "highest_NQR_line_MHz": 4.43}, "Cl1": {"Vzz_1e21_V_per_m2": 2.41, "asymmetry": 0.93, "Vzz_axis": "along a", "isotope": "35Cl", "quadrupole_coupling_size_MHz": 4.76, "highest_NQR_line_MHz": 2.7}, "Cl2": {"Vzz_1e21_V_per_m2": -2.5, "asymmetry": 0.67, "Vzz_axis": "at 88° to its shortest bond (to Sr)", "isotope": "35Cl", "quadrupole_coupling_size_MHz": 4.95, "highest_NQR_line_MHz": 2.65}, "Cl3": {"Vzz_1e21_V_per_m2": -0.66, "asymmetry": 0.72, "Vzz_axis": "at 45° to its shortest bond (to Li)", "isotope": "35Cl", "quadrupole_coupling_size_MHz": 1.31, "highest_NQR_line_MHz": 0.709}, "Cl4": {"Vzz_1e21_V_per_m2": 0.98, "asymmetry": 0.8, "Vzz_axis": "at 18° to its shortest bond (to Sr)", "isotope": "35Cl", "quadrupole_coupling_size_MHz": 1.94, "highest_NQR_line_MHz": 1.07}, "Cl5": {"Vzz_1e21_V_per_m2": 1.37, "asymmetry": 0.03, "Vzz_axis": "at 17° to its shortest bond (to Li)", "isotope": "35Cl", "quadrupole_coupling_size_MHz": 2.7, "highest_NQR_line_MHz": 1.35}}}, "ground_state": {"method": "r²SCAN+rVV10", "program": "dft", "energy_above_hull_meV_per_atom": 30, "magnetic_order": "none"}, "notes_on_the_results": {"notes": ["By Löwdin's projections, Cl1's p orbital along the axis of Vzz holds 1.88 electrons, and the two across it 1.90 each on average; Cl2's p orbital along the axis of Vzz holds 1.89 electrons, and the two across it 1.85 each on average; Cl5's p orbital along the axis of Vzz holds 1.93 electrons, and the two across it 1.94 each on average. These counts move charge from anions to cations, so they compare only between sites with like neighbours, and to about 0.03 electron. In our tests an imbalance of under 0.2 electron followed the gradient poorly.", "Where the asymmetry is near 1, Vzz's sign and axis say little."]}, "run_times": {"this_property": ["r²SCAN+rVV10 single point with electric field gradients (18 atoms, 80 k-points): 16 s on 16 vCPUs (Intel Xeon).", "r²SCAN+rVV10 single point (18 atoms, 80 k-points): 37 s on 16 vCPUs (Intel Xeon).", "Together these used 14 vCPU-minutes."]}}